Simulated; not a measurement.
{"formula": "Ni4Pd", "space_group": "Immm", "property": "plasma frequency and Fermi velocity", "method": {"name": "r²SCAN", "program": "The DFT code and BoltzTraP2 26.3.1", "known_error": "In our tests on 28 metals, its plasma frequencies missed the measured ones by 13% in the median and were mostly too high, most of all in the magnets Fe and FeSn, at 1.7 and 2.6 times the measured."}, "notes": ["BoltzTraP2 interpolated the bands from 1449 irreducible k-points. The sums over the Fermi surface are at 300 K, without spin–orbit coupling. The plasma frequency is Drude's, unscreened. All electrons are taken to have one mean free path λ, which isn't calculated. Correlations that make electrons heavier are left out.", "These are the figures of the magnetic order that is given, and can change much with that order.", "The remaining notes are on the crystal's structure and ground state.", "r²SCAN can give a metal moments that are too large, or that the real one lacks, and can choose the wrong order."], "structure": {"cell": {"a": 2.568, "b": 3.489, "c": 12.851}, "sites": [["Ni", "4i", 0, 0, 0.2026], ["Ni", "4i", 0, 0, 0.3904], ["Pd", "2a", 0, 0, 0]], "relaxed_in": "r²SCAN", "starting_structure": "a calculated one from the Alexandria database"}, "values": {"plasma_frequency_eV": 6.54, "rms_fermi_velocity_1e5_m_per_s": 3.99, "resistivity_times_mean_free_path_1e-16_ohm_m2": 6.0, "lowest_plasma_frequency_eV": 6.28, "highest_plasma_frequency_eV": 6.91, "resistivity_times_mean_free_path_along_best_axis_1e-16_ohm_m2": 5.06, "resistivity_times_mean_free_path_along_worst_axis_1e-16_ohm_m2": 6.77, "spin_polarisation_of_current_percent": 33}, "ground_state": {"method": "r²SCAN", "program": "dft", "energy_above_hull_meV_per_atom": 42, "magnetic_order": "ferromagnetic"}, "notes_on_the_results": {"notes": ["The plasma frequency is 6.91 eV along a, 6.42 along c and 6.28 along b, with a root mean square of 6.54.", "The resistivity times λ is 5.06 × 10⁻¹⁶ Ω m² along a, 6.47 along c and 6.77 along b, with a harmonic mean of 6.00.", "The mean plasma frequency is 5.34 eV for the majority spin and 3.79 eV for the minority spin, which add in squares. In these sums the two spins have 0.14 and 1.04 states per eV and atom, with root-mean-square velocities of 9.45 and 2.46 × 10⁵ m/s. With one relaxation time, the current's spin polarisation is 33%, in favour of the majority spin."]}, "run_times": {"this_property": ["r²SCAN single point with band energies, 7 runs (5 atoms, 1,620 k-points, spin-polarised): from 12 s (bands at 229 k-points) to 19 s (bands at 483 k-points) on 16 vCPUs (AMD EPYC), summing to 1.9 min.", "BoltzTraP2, band interpolation and Boltzmann transport, 3 runs (5 atoms, 19 bands): from 39 s (591 irreducible k-points) to 48 s (1,449 irreducible k-points) on 4 vCPUs (Intel Xeon), summing to 2.2 min.", "Together these used 40 vCPU-minutes."]}}